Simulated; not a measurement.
{"formula": "CuAuSn3", "space_group": "P-1", "property": "optical response and colour of a metal", "method": {"name": "r²SCAN", "program": "dft", "known_error": "In our tests on 21 metals, its reflectance near 633 nm missed the measured one by 4 percentage points in the median, but by 19 to 28 in copper, TiN and AuAl₂, and in an earlier test by 38 in VN."}, "notes": ["The spectrum is that of independent particles, without local fields or spin–orbit coupling. The free electrons' damping isn't calculated, but taken as 0.1 eV. The transitions between bands are smeared by 0.1 eV, and their lifetimes, which would smooth peaks and dips, are left out.", "A reflectance is a flat surface's at normal incidence, and the colour is that of its mirror reflection in daylight. They and ε are means over polarisations. The film is free-standing and has that mean ε, and the sunlight is AM1.5G. The sphere is far smaller than the wavelength, and a value for a range is a mean over photon energy.", "r²SCAN puts the filled d bands of Cu and Au too high, so any transitions from them begin too low, in a true metal by some tenths of an eV.", "The lowest plasmon is taken as the first energy at which ε₁ rises through zero with an ε₂ under 2, or under 5 if that zero is sharp. The strongest peak of energy loss can lie far higher. Over 8 eV ε₁ often grazes zero, so the plasmon can be many eV wide, and another zero could have counted. Its energy hasn't been tested against measurement.", "The remaining notes are on the crystal's structure and ground state.", "The crystal's structure is within 0.1 Å of space group C2/m.", "r²SCAN puts grey tin, the reference for Sn, about 0.1 eV per atom too far below white tin, the metal (against the real difference in Mehl et al., arXiv:2010.07168). So a metal's formation energy can be about 0.1 eV too high for each Sn atom, as our fit to measured intermetallics also finds, with a wide scatter. That changes its energy above the hull only where elemental Sn is a competing phase."], "structure": {"cell": {"a": 4.035, "b": 7.194, "c": 7.788, "alpha": 93.43, "beta": 89.97, "gamma": 106.05}, "sites": [["Cu", "2i", 0.2032, 0.4052, 0.0566], ["Au", "2i", 0.3915, 0.7816, 0.4677], ["Sn", "2i", 0.0613, 0.1222, 0.2844], ["Sn", "2i", 0.2376, 0.4762, 0.7007], ["Sn", "2i", 0.4042, 0.8115, 0.0943]], "relaxed_in": "r²SCAN", "starting_structure": "a calculated one from the Alexandria database"}, "values": {"unscreened_plasma_energy_of_free_electrons_eV": 6.89, "least_unscreened_plasma_energy_over_polarisations_eV": 6.05, "polarisation_of_plasmon_and_onset": "in the direction in which the crystal conducts best", "lowest_plasmon_eV": 12.93, "interband_onset_eV": null, "reflectance_percent": {"450 nm": 76, "550 nm": 77, "633 nm": 81, "650 nm": 81}, "permittivity_at_633_nm": {"ε1": -26, "ε2": 19}, "interband_ε2": {"0.5 eV": 193, "0.75 eV": 97, "1 eV": 59, "1.25 eV": 43, "1.5 eV": 30, "2 eV": 18, "3 eV": 9.9, "5 eV": 4.2}, "plasmonic_quality_−ε1/ε2_at_633_nm": 1.4, "colour_CIELAB": {"L*": 91, "a*": 1, "b*": 1, "C*": 2}, "sunlight_absorbed_by_an_opaque_piece_percent": 17, "daylight_through_a_10_nm_film_percent": 17, "width_of_hyperbolic_range_eV": 0.0, "absorption_of_a_small_sphere_in_water_um2_per_um3": {"400 to 700 nm": 9.1, "700 to 1350 nm": 1.6}, "mean_interband_ε2_from_800_to_2500_nm": 74}, "ground_state": {"method": "r²SCAN", "program": "dft", "energy_above_hull_meV_per_atom": 119, "magnetic_order": "none"}, "notes_on_the_results": {"notes": ["The free electrons' plasma energy is 6.89 eV (7.3 at 32° from a, 7.3 at 54° from b and 6.0 at 23° from c). The plasmon is given for light polarised in the direction in which the crystal conducts best. With the transitions between bands, the lowest plasmon lies at 12.93 eV, where that polarisation's ε₁ rises through zero and ε₂, with the free electrons' part, is 0.81.", "For light polarised in the direction in which the crystal conducts best, the ε₂ of the transitions between bands is already over 1 at 0.3 eV, the lowest energy that is looked at, so no onset is given. A clear window, in which it stays under 1 just above the plasmon, is looked for only where the plasmon lies under 5 eV.", "At 633 nm, depending on the polarisation, the reflectance runs from 77 to 85%, a contrast of 8 points.", "The absorption of a small sphere of it in water has no strong, clear peak between 0.5 and 5 eV, but rises to 109 μm² per μm³ by 5 eV. The sphere's plasmon needs ε₁ near −3.5 and a small ε₂."]}, "run_times": {"this_property": ["r²SCAN single point with independent-particle optics (10 atoms, 280 k-points, 140-point k-mesh for the optics, 145 bands, k·p interpolation between the k-points): 41 s on 16 vCPUs (AMD EPYC)."]}}